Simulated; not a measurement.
{"formula": "Au4SnP10", "space_group": "R3m", "property": "Seebeck coefficient against doping and temperature", "of": {"carriers": "electrons"}, "method": {"name": "Boltzmann equation at a constant relaxation time, on r²SCAN's bands with spin–orbit coupling", "program": "The DFT code and BoltzTraP2 26.3.1", "known_error": "In our tests on six undoped semimetals at 300 K, it had the wrong sign in four, and missed the measured coefficients by 9 to 177 μV/K. In later tests with the DFT code on ScAs and WSi₂, whose bands overlap by over 1 eV, it had the right signs, and missed their small coefficients by up to 7 μV/K. Our only test on a doped crystal whose bands overlap by over 0.1 eV in r²SCAN was Cu₃SbSe₄, which is really a semiconductor, and there it missed measured coefficients by up to 340 μV/K."}, "notes": ["BoltzTraP2 interpolated the bands from 617 k-points that symmetry leaves distinct, and misses further points near the edges by about 1 meV.", "Each mass is that of one parabolic band with as many electrons and the same conductivity or Seebeck coefficient. Those are of the electrons alone, and count the undoped crystal's own among them.", "The values without an axis are for grains of all orientations side by side.", "While one sign of carrier conducts, the coefficient depends on how the relaxation time changes with energy, and not on its length. The second set of values has scattering in proportion to the density of states, which in doped crystals missed measurements by more, nearly always falling short, and sometimes had the wrong sign. Among undoped semimetals it had the measured sign in CoSi, NbP, NbAs, TaAs and ScAs, but on r²SCAN's bands not in Fe₂VAl.", "Doping only moves the Fermi level in the static crystal's bands, which is crude at 10²¹ per cm³. Phonon drag and polarons are left out, and whether the crystal can be so doped or so heated isn't calculated."], "caution": "Some of these results are doubtful; see the notes after them.", "values": {"net_doping_per_cm3": [1e+18, 1e+19, 1e+20, 1e+21], "seebeck_coefficient_microvolt_per_K": {"300 K": [0, 0, -6, -21], "600 K": [-6, -7, -23, -42], "900 K": [-18, -20, -40, -59]}, "seebeck_coefficient_with_scattering_by_density_of_states_microvolt_per_K": {"300 K": [-12, -11, -6, -3], "600 K": [-17, -17, -8, 3], "900 K": [-21, -20, -13, 7]}, "seebeck_coefficient_by_axis_microvolt_per_K": {"a": {"300 K": [7, 7, 0, -23], "600 K": [6, 5, -15, -49], "900 K": [-4, -7, -31, -68]}, "c": {"300 K": [-15, -15, -18, -16], "600 K": [-33, -33, -40, -28], "900 K": [-50, -51, -58, -37]}}, "conductivity_over_relaxation_time_1e18_per_ohm_m_s": {"300 K": [18, 18, 18, 66], "600 K": [19, 19, 20, 64], "900 K": [20, 20, 22, 61]}, "conductivity_over_relaxation_time_by_axis_1e18_per_ohm_m_s": {"a": {"300 K": [19, 19, 18, 67], "600 K": [19, 19, 19, 66], "900 K": [21, 21, 22, 64]}, "c": {"300 K": [17, 17, 20, 63], "600 K": [17, 18, 20, 60], "900 K": [19, 19, 22, 55]}}, "undoped_seebeck_coefficient_microvolt_per_K": {"300 K": 0, "600 K": -6, "900 K": -18}, "undoped_seebeck_coefficient_with_scattering_by_density_of_states_microvolt_per_K": {"300 K": -12, "600 K": -17, "900 K": -21}, "undoped_seebeck_coefficient_by_axis_microvolt_per_K": {"a": {"300 K": 7, "600 K": 6, "900 K": -4}, "c": {"300 K": -15, "600 K": -32, "900 K": -50}}, "undoped_conductivity_over_relaxation_time_1e18_per_ohm_m_s": {"300 K": 18, "600 K": 19, "900 K": 20}, "undoped_conductivity_over_relaxation_time_by_axis_1e18_per_ohm_m_s": {"a": {"300 K": 19, "600 K": 19, "900 K": 21}, "c": {"300 K": 16, "600 K": 17, "900 K": 19}}, "undoped_carriers_of_each_sign_per_cm3": {"300 K": 1e+20, "600 K": 1.1e+20, "900 K": 1.3e+20}, "fermi_level_above_the_conduction_band_bottom_eV": {"300 K": [0.31, 0.32, 0.39, 0.75], "600 K": [0.32, 0.32, 0.39, 0.74], "900 K": [0.32, 0.33, 0.39, 0.72]}, "conductivity_mass_in_electron_masses": {"300 K": [0.26, 0.26, 0.29, 0.43], "600 K": [0.27, 0.28, 0.29, 0.44], "900 K": [0.29, 0.29, 0.31, 0.47]}, "seebeck_mass_in_electron_masses": {"300 K": [0.22, 0.22, 0.25, 0.7], "600 K": [0.25, 0.26, 0.32, 0.71], "900 K": [0.32, 0.33, 0.38, 0.68]}, "highest_power_factor_over_relaxation_time_1e10_W_per_m_K2_s": {"300 K": 4.1, "600 K": 13, "900 K": 23}, "doping_at_that_power_factor_per_cm3": {"300 K": 5e+20, "600 K": 6e+20, "900 K": 7e+20}, "seebeck_coefficient_at_that_power_factor_microvolt_per_K": {"300 K": -32, "600 K": -54, "900 K": -68}, "overlap_of_these_bands_eV": 0.53}, "structure": {"cell": {"a": 7.433, "c": 18.408}, "sites": [["Au", "3a", 0, 0, 0], ["Au", "9b", 0.143, 0.857, 0.4637], ["Sn", "3a", 0, 0, 0.58], ["P", "3a", 0, 0, 0.1301], ["P", "9b", 0.1575, 0.8425, 0.3315], ["P", "9b", 0.1734, 0.8266, 0.8351], ["P", "9b", 0.1739, 0.8261, 0.9541]], "relaxed_in": "r²SCAN", "starting_structure": "a calculated one, made by putting other elements into a structure from the Materials Project or the Crystallography Open Database and relaxing it with the learned potential PET-OMat"}, "ground_state": {"method": "r²SCAN", "program": "dft", "energy_above_hull_meV_per_atom": 1, "magnetic_order": "none"}, "notes_on_the_results": {"notes": ["The undoped crystal's own electrons and holes change the coefficient by 10 μV/K or more up to 10²⁰ per cm³ at 300 K, up to 10²⁰ at 600 K and up to 10²⁰ at 900 K, and the second set's often at heavier doping and lower temperature too. Those values hang on the overlap, and on giving electrons and holes the same relaxation time. r²SCAN can close a real gap. HSE06 gives these bands no gap.", "The bands have an overlap of 0.53 eV, against an overlap of 0.62 eV without spin–orbit coupling. A narrow gap or an overlap can change much with the method, and these results with it.", "Within 0.3 eV of their bottom, the conduction bands have minima at the zone-boundary point k = (0, 0, 1.5) (one valley). Here k is in the reciprocal axes of the conventional cell. Valleys with a barrier of under 15 meV between them count as one.", "If the real crystal has a gap, even HSE06 may leave it too narrow or closed, since the structure was relaxed without one, which can move the bonds that set it.", "The undoped values hang on the overlap, and the coefficient above all on the assumption that electrons and holes have the same relaxation time.", "The highest power factor is sought among the dopings of 10¹⁷ to 10²¹ per cm³ that give the coefficient the carriers' own sign, and leave the Fermi level within 0.5 eV of the overlap. At 300, 600 and 900 K its coefficient is under 100 μV/K in size, so the carriers' own conduction of heat would leave a poor thermoelectric."]}, "run_times": {"this_property": ["r²SCAN+SOC single point with band energies, 4 runs (15 atoms, 6×6×6 k-mesh): from 27 s (bands at 19 k-points) to 4.1 min (bands at 254 k-points) on 16 vCPUs, summing to 9.9 min.", "BoltzTraP2, band interpolation and Boltzmann transport (15 atoms, 22 bands, 617 irreducible k-points): 20 s on 4 vCPUs (AMD EPYC).", "BoltzTraP2, band interpolation and search for valleys (15 atoms, 22 bands, 617 irreducible k-points): 13 s on 4 vCPUs (AMD EPYC).", "Together these used 2.7 vCPU-hours."]}}